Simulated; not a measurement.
{"formula": "Rb3Sr2PaSe6", "space_group": "C2/m", "property": "effective masses", "method": {"name": "r²SCAN+rVV10 without spin–orbit coupling or phonons, as the bare bands' conductivity masses, averaged over each edge's carriers at 300 K", "program": "The DFT code and BoltzTraP2 26.3.1"}, "notes": ["A carrier's mass is the harmonic mean over directions.", "The distance to the next band is the least at one k-point, among the states within 0.1 eV of the edge.", "A density-of-states mass gives the effective density of states at 300 K, and can lie under the conductivity mass where a band isn't parabolic.", "Values are capped at 50 mₑ. A heavier mass is only rough, and the interpolation's noise can make it far too light.", "In reality an actinide's 5f bands are much changed by spin–orbit coupling and by correlation, which are left out, so the figures for any edge that is made of them are only a rough guide.", "Coordinates of k are in the reciprocal axes of the conventional cell.", "The remaining notes are on the crystal's structure and ground state.", "Few compounds of Pa have been made, so a missing competing phase is likelier than usual.", "The gap in r²SCAN+rVV10 is typically 20 to 30% too narrow, by our tests.", "With spin–orbit coupling a gap in r²SCAN+rVV10 is usually too narrow, so it needn't be nearer the real one than the gap without."], "caution": "Some of these results are doubtful; see the notes after them.", "values": {"electron_mass_mₑ": "over 50", "electron_masses_by_direction_mₑ": {"along b": "over 50", "along a": "over 50", "normal to the ab plane": "over 50"}, "electron_density_of_states_mass_mₑ": 23, "effective_density_of_conduction_states_at_300_K_per_cm3": 2.8e+21, "conduction_bottom_at": "zone-boundary point k = (0, 1, 0.5)", "distance_to_the_next_conduction_band_eV": 0.16, "hole_mass_mₑ": 2.9, "hole_masses_by_direction_mₑ": {"along a": 1.9, "along b": 2.4, "normal to the ab plane": 10}, "hole_density_of_states_mass_mₑ": 6.4, "effective_density_of_valence_states_at_300_K_per_cm3": 4e+20, "valence_top_at": "zone-boundary point k = (0, 1, 0.5)", "distance_to_the_next_valence_band_eV": 0.08}, "structure": {"cell": {"a": 7.632, "b": 13.194, "c": 8.248, "beta": 107.95}, "sites": [["Rb", "2a", 0, 0, 0], ["Rb", "4g", 0, 0.3256, 0], ["Sr", "4h", 0, 0.1658, 0.5], ["Pa", "2d", 0, 0.5, 0.5], ["Se", "4i", 0.2668, 0, 0.7048], ["Se", "8j", 0.2191, 0.3482, 0.7023]], "relaxed_in": "r²SCAN+rVV10", "starting_structure": "a calculated one from the Alexandria database"}, "ground_state": {"method": "r²SCAN+rVV10", "program": "dft", "energy_above_hull_meV_per_atom": 0, "magnetic_order": "none"}, "notes_on_the_results": {"notes": ["Electrons, whose edge lies at the zone-boundary point k = (0, 1, 0.5): 120 mₑ along b, 120 along a and 460 normal to the ab plane, with a harmonic mean of 160. Their density-of-states mass, with all bands and valleys, is 23.4 mₑ. At the edge's own wavevector, the next band lies 0.27 eV higher. Among the states within 0.1 eV of the edge, that vertical distance falls to about 0.16 eV."], "on_the_method": {"known_error": "We have no test on bands as narrow as its electrons', whose masses depend strongly on the functional, and whose real carriers often hop as small polarons."}}, "run_times": {"this_property": ["r²SCAN+rVV10 single point with band energies, 5 runs (12 atoms, 3×3×3 k-mesh): from 10 s (bands at 175 k-points) to 34 s (bands at 287 k-points) on 16 vCPUs, summing to 92 s.", "r²SCAN+rVV10 single point with band energies (12 atoms, 3×3×3 k-mesh, bands at 10 k-points): 25 s on 4 vCPUs (Intel Xeon).", "BoltzTraP2, band interpolation and Boltzmann transport (12 atoms, 13 bands, 492 irreducible k-points): 30 s on 4 vCPUs (AMD EPYC).", "Together these used 28 vCPU-minutes."]}}